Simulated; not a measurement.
{"formula": "Co4Ir", "space_group": "Imma", "property": "Mössbauer parameters", "of": {"nucleus": "193Ir"}, "method": {"name": "r²SCAN", "program": "dft", "known_error": "These runs use the DFT code's usual PAW data, as the ground state did."}, "notes": ["The hyperfine field rests on the calculated magnetic order, leaves out its orbital and dipolar parts, which can be as large, and isn't given as a value. It has hardly been tested at this nucleus, and may be several times off.", "Spin–orbit coupling is left out, which can move the gradients at and beside Ir. In our tests it moved some heavy elements' by next to nothing, and Bi's in Bi₂Se₃ by over half.", "The gradients are those of the magnetic state, whose order, uneven filling of the orbitals or slight distortion can give a site a gradient or an asymmetry that the structure's symmetry forbids.", "The remaining notes are on the crystal's structure and ground state.", "Another structure of this formula, one from Alexandria in space group I4/m, lies 20 meV per atom below the crystal.", "r²SCAN puts the magnetic metals Cr, Fe and Co too low in energy beside many of their compounds, so one that has been made can seem unstable, most of all where that element is among its competing phases.", "The magnetic orders were compared without spin–orbit coupling, which is strong on Ir, and can change which is lowest.", "r²SCAN can give a metal moments that are too large, or that the real one lacks, and can choose the wrong order."], "values": {"sites": {"Ir": {"isomer_shift_mm_per_s": 0.49, "quadrupole_splitting_mm_per_s": 0.77, "Vzz_1e21_V_per_m2": 5.01, "asymmetry": 0.02, "Vzz_axis": "along c (towards a neighbouring Co)", "contact_hyperfine_field_T": null}}}, "structure": {"cell": {"a": 3.903, "b": 5.026, "c": 11.896}, "sites": [["Co", "4a", 0, 0, 0], ["Co", "4e", 0, 0.25, 0.3885], ["Co", "8h", 0, 0.0083, 0.2006], ["Ir", "4e", 0, 0.25, 0.6032]], "relaxed_in": "r²SCAN", "starting_structure": "a calculated one from the Alexandria database"}, "ground_state": {"method": "r²SCAN", "program": "dft", "energy_above_hull_meV_per_atom": 43, "magnetic_order": "ferromagnetic"}, "notes_on_the_results": {"notes": ["The parameters are for atoms at rest. Velocities are for the γ ray of 73 keV. The splitting has the sign of eQVzz, for the ground level's tabulated quadrupole moment Q of +751 mb (Stone, IAEA, INDC(NDS)-0833, 2021).", "At Ir the calculation gives a contact hyperfine field of −124.5 T, counted as positive along the crystal's net spin moment.", "By Löwdin's projections in the DFT code, Ir's d orbitals hold 8.17 electrons, and dxy + dx²−y² − (dxz + dyz)/2 − dz² is 0.00, with z along the axis of Vzz. These counts move charge from anions to cations, so they compare only between sites with like neighbours, and to about 0.03 electron. A positive imbalance makes Vzz more positive, but uneven p orbitals, which aren't counted, often outweigh it.", "The isomer shift is against Ir metal, from the density at the nucleus by a straight line that is fitted to the measured shifts of 7 sites. So few sites make the known error itself unsure, and five of them are complex ions, which we calculated in salts of our own choice."]}, "run_times": {"this_property": ["r²SCAN single point with electric field gradients (10 atoms, 3,840 k-points, spin-polarised): 3.2 min on 16 vCPUs (Intel Xeon).", "r²SCAN single point with electric field gradients on a coarser k-mesh as a check (10 atoms, 2,000 k-points, spin-polarised): 1.7 min on 16 vCPUs (Intel Xeon).", "r²SCAN single point (10 atoms, 960 k-points, spin-polarised): 65 s on 16 vCPUs (AMD EPYC).", "Together these used 96 vCPU-minutes."]}}